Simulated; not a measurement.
{"formula": "CePdCuGe2", "space_group": "I-4m2", "property": "plasma frequency and Fermi velocity", "method": {"name": "r²SCAN", "program": "The DFT code and BoltzTraP2 26.3.1", "known_error": "In our tests on 28 metals, its plasma frequencies missed the measured ones by 13% in the median and were mostly too high, most of all in the magnets Fe and FeSn, at 1.7 and 2.6 times the measured."}, "notes": ["BoltzTraP2 interpolated the bands from 1264 irreducible k-points. The sums over the Fermi surface are at 300 K, without spin–orbit coupling. The plasma frequency is Drude's, unscreened. All electrons are taken to have one mean free path λ, which isn't calculated. Correlations that make electrons heavier are left out.", "These are the figures of the magnetic order that is given, and can change much with that order.", "Where Ce's 4f states lie at the Fermi level, their correlation can make the real velocity and plasma frequency far lower.", "The remaining notes are on the crystal's structure and ground state.", "r²SCAN leaves the 4f electron of trivalent Ce at the Fermi level, which can make an insulator a metal. A partly filled 4f shell has several states in r²SCAN, and a calculation can end in one that is up to 0.1 eV per atom above the lowest.", "r²SCAN can give a metal moments that are too large, or that the real one lacks, and can choose the wrong order."], "structure": {"cell": {"a": 4.251, "c": 10.177}, "sites": [["Ce", "2a", 0, 0, 0], ["Pd", "2c", 0, 0.5, 0.25], ["Cu", "2d", 0, 0.5, 0.75], ["Ge", "4e", 0, 0, 0.3775]], "relaxed_in": "r²SCAN", "starting_structure": "a calculated one, made by putting other elements into a structure from the Materials Project or the Crystallography Open Database and relaxing it with the learned potential PET-OMat"}, "values": {"plasma_frequency_eV": 3.9, "rms_fermi_velocity_1e5_m_per_s": 4.58, "resistivity_times_mean_free_path_1e-16_ohm_m2": 15.9, "lowest_plasma_frequency_eV": 3.51, "highest_plasma_frequency_eV": 4.57, "resistivity_times_mean_free_path_along_best_axis_1e-16_ohm_m2": 11.1, "resistivity_times_mean_free_path_along_worst_axis_1e-16_ohm_m2": 20.2}, "ground_state": {"method": "r²SCAN", "program": "dft", "energy_above_hull_meV_per_atom": 4, "magnetic_order": "antiferromagnetic"}, "notes_on_the_results": {"notes": ["The plasma frequency is 3.51 eV in the ab plane and 4.57 along c, with a root mean square of 3.90. On their own k-mesh, these sums have 0.51 states per eV and atom at the Fermi level.", "The resistivity times λ is 20.2 × 10⁻¹⁶ Ω m² in the ab plane and 11.1 along c, with a harmonic mean of 15.9."]}, "run_times": {"this_property": ["r²SCAN single point with band energies, 8 runs (10 atoms, 512 k-points, spin-polarised): from 1.7 min (bands at 80 k-points) to 2.5 min (bands at 632 k-points) on 16 vCPUs (AMD EPYC), summing to 17 min.", "BoltzTraP2, band interpolation and Boltzmann transport, 4 runs (10 atoms, 14 bands): from 4 s (80 irreducible k-points) to 15 s (1,264 irreducible k-points) on 4 vCPUs (AMD EPYC), summing to 34 s.", "Together these used 4.5 vCPU-hours."]}}